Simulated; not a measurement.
{"formula": "Ag2AlF5", "space_group": "Immm", "property": "electronic permittivity and Born charges", "method": {"name": "HSE06 perturbation theory, with the ions held, on the structure from r²SCAN", "program": "dft", "known_error": "In our tests of HSE06 on 19 crystals without moments, the electronic permittivity was typically 2% from the measured one, and at worst 35% too low."}, "notes": ["The indices and the reflectance, at normal incidence, hold well below the gap and above the vibrations, and the polarisability is by Clausius and Mossotti's relation. A single permittivity is a mean over directions, and the single index and the reflectance follow from the mean electronic permittivity. The principal indices are listed lowest first, and the birefringence is their spread.", "Tensors have x along a and y in the plane of a and b, and a Born tensor is that of the atom at its site's listed position, with a row for each direction of the field. An element's sites are numbered in the structure's order.", "The structure's stability wasn't tested in HSE06.", "The remaining notes are on the crystal's structure and ground state.", "r²SCAN puts Cu's and Ag's filled d levels too high, so such a compound's gap is typically 1 to 2 eV too narrow, and can close."], "structure": {"cell": {"a": 3.689, "b": 5.639, "c": 9.931}, "sites": [["Ag", "4i", 0, 0, 0.3527], ["Al", "2a", 0, 0, 0], ["F", "2b", 0, 0.5, 0.5], ["F", "8l", 0, 0.2247, 0.128]], "relaxed_in": "r²SCAN", "starting_structure": "a calculated one from the Alexandria database"}, "values": {"electronic_permittivity": 2.48, "refractive_index": 1.57, "principal_refractive_indices": [1.559, 1.56, 1.601], "birefringence": 0.043, "reflectance_below_the_gap": 0.05, "electronic_polarisability_Å3_per_formula_unit": 8.13, "electronic_permittivity_tensor": [[2.43, 0, 0], [0, 2.43, 0], [0, 0, 2.56]], "born_charges_e": [{"site": "Ag", "mean": 1.37, "tensor": [[1.5, 0, 0], [0, 1.46, 0], [0, 0, 1.15]]}, {"site": "Al", "mean": 2.99, "tensor": [[2.96, 0, 0], [0, 3.14, 0], [0, 0, 2.86]]}, {"site": "F1", "mean": -1.13, "tensor": [[-1.71, 0, 0], [0, -0.95, 0], [0, 0, -0.72]]}, {"site": "F2", "mean": -1.15, "tensor": [[-1.06, 0, 0], [0, -1.28, -0.13], [0, -0.01, -1.11]]}]}, "ground_state": {"method": "r²SCAN", "program": "dft", "energy_above_hull_meV_per_atom": 0, "magnetic_order": "none"}, "run_times": {"this_property": ["HSE06 single point (8 atoms, 48 k-points): 9 s on 16 vCPUs (Intel Xeon).", "HSE06 DFPT permittivity and Born charges with their ground state (8 atoms, 48 k-points, further k-points of its own for the field's response): 48 s on 16 vCPUs (Intel Xeon).", "Together these used 15 vCPU-minutes."]}}